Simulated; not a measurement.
{"material": "amorphous Si₉₁Sr₉ oxynitride with 22% N", "family": "silicate glasses and oxynitrides", "design": {"base": "Si", "second": "Sr", "second_percent": 9, "third": null, "third_percent": 0, "fourth": null, "fourth_percent": 0, "nitrogen": 22}, "nominal_atomic_percent": {"N": 13.91, "O": 49.33, "Si": 33.45, "Sr": 3.31}, "method": "One cell of this glass, which learned potentials quenched from the melt and DFT then relaxed. One cell's values scatter about the glass's. Springs kept the hot anions from pairing. So fast a quench leaves more disorder than a real glass has, and the composition may really crystallise or unmix. VASP then calculated the cells in r²SCAN+rVV10 at one k-point, without spin. A cell counts as relaxed if no force is over 0.15 eV/Å. A learned potential proposes how the ions follow a strain or a field, and directions in which it slides are pinned. That can leave one cell's modulus a fifth too high. The moduli are Voigt's averages, an upper bound. Neighbours are counted within 1.32 times the cation's usual distance to its three nearest anions, and their means are over the cations. The mean bond length averages each kind of bond's median. The formation energy is from the elements' crystals and molecules, whose runs had their own cutoff and k-meshes, with no correction. The electrons' responses are plain r²SCAN's. The spectrum is of independent electrons on a finer mesh, with the empty bands raised by HSE06's shift. Tauc's line is fitted where α is 30,000 to 200,000 per cm, and no gap is given where it ends well below the cells' lowest transitions. The index is at 633 nm, from ε∞ in a finite field, with that spectrum's dispersion.", "check_against_measurements": {"summary": "Against measurements on dense films and bulk glasses of oxides and oxynitrides, this method's mean error, and its root-mean-square error in a change, were: density 1% low and 5% (45 cases); Young's modulus 18% low and 21% (29 cases); index 1% high and 3% (34 cases); dielectric constant κ 3% low and 37% (76 cases); Tauc gap 13% low and 23% (31 cases, and 1 with no value). Over amorphous materials of all sorts, they were 1% high and 2% for 50 bond lengths, and 1% high and 13% for 53 coordination numbers. No formation energy or thermal conductivity was compared.", "properties": {"density": {"bar": "met", "least_change_taken_as_resolved": "12%"}, "Young's modulus": {"bar": "missed, with an error in a change of 21% (23% among films), against a bar of 11% and 64% for predicting no change", "least_change_taken_as_resolved": "26%"}, "refractive index": {"bar": "missed, with an error in a change of 4.1% among films, against a bar of 3.5% and 19% for predicting no change", "least_change_taken_as_resolved": "7%"}, "dielectric constant κ": {"bar": "missed, with an error in a change of 37% (45% among films), against a bar of 15% and 90% for predicting no change", "least_change_taken_as_resolved": "57%"}, "Tauc gap": {"bar": "missed, with an error in a change of 23%, against a bar of 9% and 39% for predicting no change", "least_change_taken_as_resolved": "26%"}, "mean bond length": {"bar": "missed, with an error in a change of 2.7% among films, against a bar of 2% and 22% for predicting no change", "least_change_taken_as_resolved": "4%"}, "mean coordination number": {"bar": "missed, with an error in a change of 13% (15% among films), against a bar of 10% and 69% for predicting no change", "least_change_taken_as_resolved": "17%"}}}, "atoms_in_the_cell": {"N": 14, "O": 50, "Si": 34, "Sr": 3}, "density_g_per_cm3": 2.707, "youngs_modulus_gpa": 95.143, "mean_coordination": 4.27, "mean_bond_length_angstrom": 1.804, "formation_energy_ev_per_atom": -2.504, "static_dielectric_constant": 5.734, "refractive_index": 1.618, "tauc_gap_ev": 6.233, "bulk_modulus_gpa": 61.453, "shear_modulus_gpa": 38.303, "electronic_dielectric_constant": 2.576, "hse06_gap_between_levels_at_gamma_ev": 4.547, "failures": [], "structure_from_the_learned_potential": {"cubic_cell_side_angstrom": 11.067, "positions_angstrom": {"N": [[10.95, 4.646, 8.517], [1.65, 1.185, 8.917], [4.951, 5.262, 10.628], [9.532, 9.456, 1.955], [3.546, 6.799, 6.177], [1.056, 2.501, 3.905], [9.978, 8.992, 7.656], [9.926, 2.793, 1.73], [5.389, 1.798, 7.186], [7.273, 9.322, 1.095], [7.393, 4.741, 3.934], [7.488, 9.93, 3.9], [10.594, 2.392, 10.203], [8.741, 0.575, 0.04]], "O": [[0.909, 9.638, 9.445], [6.318, 3.756, 8.855], [7.426, 1.632, 3.824], [8.707, 6.229, 8.049], [8.423, 10.685, 6.291], [10.155, 10.879, 4.099], [4.929, 8.942, 2.281], [10.017, 0.329, 8.759], [7.521, 3.291, 6.407], [9.442, 2.883, 4.362], [1.026, 9.499, 2.991], [10.765, 4.743, 2.945], [4.351, 7.209, 8.645], [0.853, 8.715, 5.447], [2.765, 0.94, 0.208], [2.476, 7.303, 3.783], [9.511, 9.124, 10.359], [5.894, 0.325, 2.334], [6.796, 7.024, 9.496], [11.062, 0.445, 1.48], [7.846, 1.88, 8.663], [10.916, 6.716, 6.76], [3.138, 2.197, 5.499], [5.265, 3.235, 4.744], [2.235, 10.261, 7.147], [5.25, 0.509, 4.889], [2.762, 4.708, 4.339], [10.883, 7.191, 9.372], [4.103, 2.659, 9.845], [8.152, 7.363, 3.075], [6.343, 6.225, 1.736], [5.053, 10.685, 0.162], [8.597, 5.193, 1.487], [7.731, 10.352, 8.819], [3.038, 9.815, 4.585], [1.824, 3.517, 10.324], [7.305, 8.38, 7.247], [3.736, 6.525, 1.612], [6.1, 6.085, 7.117], [4.017, 4.719, 8.094], [4.911, 7.992, 11.007], [1.271, 3.946, 6.239], [5.157, 4.117, 2.24], [10.85, 4.955, 0.168], [9.429, 8.568, 5.159], [10.735, 2.274, 7.336], [9.676, 4.52, 6.116], [3.396, 10.243, 9.43], [4.92, 5.919, 4.092], [2.877, 9.255, 0.804]], "Si": [[3.461, 10.543, 11.012], [7.662, 5.9, 2.633], [5.643, 4.495, 3.871], [10.782, 10.343, 2.616], [5.256, 6.863, 9.948], [4.79, 1.955, 5.671], [1.927, 8.774, 4.192], [2.597, 2.088, 10.087], [4.428, 6.141, 7.377], [8.892, 10.091, 4.855], [2.066, 3.372, 4.916], [5.794, 10.048, 1.432], [4.973, 5.466, 1.276], [10.696, 3.103, 3.367], [6.519, 0.36, 3.861], [8.509, 0.615, 9.343], [3.368, 6.201, 4.648], [0.27, 3.964, 10.055], [10.628, 8.792, 9.237], [8.443, 3.838, 5.207], [8.774, 9.916, 0.482], [11.058, 1.555, 8.761], [8.031, 8.905, 2.607], [10.914, 3.863, 6.957], [10.067, 4.52, 1.504], [8.371, 9.593, 7.522], [4.808, 4.047, 9.356], [10.165, 1.538, 0.601], [2.011, 10.562, 8.657], [6.712, 2.631, 7.693], [10.325, 6.208, 8.208], [3.972, 8.102, 1.259], [7.246, 6.879, 7.943], [10.619, 8.211, 6.236]], "Sr": [[1.339, 0.422, 5.363], [4.38, 9.386, 6.488], [7.185, 2.48, 1.694]]}}, "structure_relaxed_by_dft": {"cubic_cell_side_angstrom": 11.073, "positions_angstrom": {"N": [[10.948, 4.646, 8.513], [1.643, 1.183, 8.931], [4.944, 5.264, 10.63], [9.547, 9.461, 1.967], [3.524, 6.799, 6.179], [1.052, 2.499, 3.911], [9.977, 8.996, 7.666], [9.946, 2.805, 1.728], [5.386, 1.817, 7.196], [7.285, 9.338, 1.1], [7.393, 4.748, 3.944], [7.493, 9.938, 3.91], [10.59, 2.402, 10.203], [8.76, 0.576, 0.043]], "O": [[0.914, 9.631, 9.448], [6.331, 3.768, 8.861], [7.417, 1.634, 3.841], [8.709, 6.226, 8.034], [8.423, 10.7, 6.304], [10.156, 10.898, 4.104], [4.941, 8.939, 2.278], [10.027, 0.326, 8.767], [7.529, 3.297, 6.413], [9.44, 2.884, 4.356], [1.044, 9.542, 3.023], [10.777, 4.756, 2.949], [4.355, 7.214, 8.64], [0.86, 8.716, 5.453], [2.769, 0.947, 0.208], [2.453, 7.285, 3.774], [9.528, 9.13, 10.376], [5.901, 0.322, 2.342], [6.799, 7.021, 9.491], [11.066, 0.451, 1.487], [7.857, 1.876, 8.658], [10.924, 6.725, 6.761], [3.142, 2.199, 5.495], [5.268, 3.241, 4.75], [2.216, 10.276, 7.144], [5.243, 0.515, 4.896], [2.76, 4.703, 4.331], [10.888, 7.189, 9.374], [4.107, 2.661, 9.846], [8.16, 7.369, 3.085], [6.347, 6.221, 1.742], [5.056, 10.69, 0.159], [8.608, 5.203, 1.497], [7.741, 10.352, 8.839], [3.072, 9.775, 4.601], [1.82, 3.518, 10.324], [7.309, 8.385, 7.249], [3.742, 6.53, 1.612], [6.095, 6.091, 7.103], [4.022, 4.718, 8.093], [4.921, 7.992, 11.009], [1.276, 3.948, 6.242], [5.16, 4.119, 2.246], [10.855, 4.96, 0.163], [9.437, 8.586, 5.167], [10.738, 2.272, 7.334], [9.69, 4.522, 6.103], [3.393, 10.256, 9.432], [4.911, 5.924, 4.099], [2.883, 9.26, 0.805]], "Si": [[3.462, 10.554, 11.018], [7.669, 5.906, 2.641], [5.64, 4.501, 3.876], [10.791, 10.355, 2.623], [5.257, 6.863, 9.946], [4.795, 1.961, 5.678], [1.933, 8.761, 4.2], [2.599, 2.089, 10.086], [4.421, 6.142, 7.372], [8.895, 10.11, 4.865], [2.064, 3.37, 4.918], [5.802, 10.056, 1.429], [4.975, 5.466, 1.273], [10.704, 3.113, 3.371], [6.516, 0.351, 3.873], [8.516, 0.618, 9.356], [3.357, 6.196, 4.651], [0.267, 3.97, 10.053], [10.634, 8.79, 9.25], [8.444, 3.841, 5.206], [8.789, 9.924, 0.492], [11.059, 1.559, 8.764], [8.039, 8.91, 2.611], [10.919, 3.86, 6.955], [10.078, 4.532, 1.504], [8.37, 9.602, 7.532], [4.814, 4.047, 9.356], [10.177, 1.545, 0.6], [2.003, 10.57, 8.66], [6.719, 2.635, 7.7], [10.326, 6.208, 8.207], [3.979, 8.105, 1.254], [7.246, 6.876, 7.935], [10.625, 8.222, 6.241]], "Sr": [[1.385, 0.401, 5.302], [4.367, 9.378, 6.533], [7.19, 2.482, 1.721]]}}, "run_times": ["melt and quench on the learned potential PET-MAD-S 1.6 (with VASP's single points, to correct its pressure), 6 runs (100 to 101 atoms): 5,862 to 7,423 s each on 4 vCPUs (AMD EPYC).", "r²SCAN+rVV10 relaxation in VASP, 6 runs (100 to 101 atoms): 338 to 11,086 s each on 16 vCPUs (AMD EPYC).", "r²SCAN response to a field in VASP, 4 runs (100 to 101 atoms): 1,685 to 4,202 s each on 16 vCPUs (AMD EPYC).", "r²SCAN+rVV10 force constants in VASP, 4 runs (100 to 101 atoms): 456 to 680 s each on 16 vCPUs (AMD EPYC).", "r²SCAN+rVV10 elastic constants in VASP, 6 runs (100 to 101 atoms): 902 to 1,558 s each on 16 vCPUs (AMD EPYC, Intel Xeon).", "HSE06 levels in VASP, 4 runs (100 to 101 atoms): 122 to 215 s each on 16 vCPUs (AMD EPYC).", "r²SCAN optical spectrum in VASP, 4 runs (100 to 101 atoms): 498 to 819 s each on 16 vCPUs (AMD EPYC)."]}